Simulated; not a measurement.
{"formula": "Ti7NiC5", "space_group": "Cmcm", "property": "relaxed structure and formation energy", "method": {"name": "r²SCAN", "program": "dft", "known_error": "On alloys and other crystals with few anions or none in our tests, it missed measured formation enthalpies by 0.05 eV per atom and volumes by 1.5% on average. Its competing phases and elements may have used any of our builds. Put on one zero, their energies agreed within 0.13 meV per atom in nine of ten, but about one magnetic run in fifty ended in another state."}, "notes": ["A learned potential took the relaxation's first steps, and DFT finished it. No distortion of lower symmetry was looked for, except any that an order of spins or orbitals brings, so the crystal may be unstable against one.", "The hull is built from a list of measured and predicted phases of these elements, in the same method. Most of those were relaxed by a learned potential and then loosely by DFT, which in a few left the potential's cell as it was.", "In our tests the cohesive energies of 22 transition metals missed by 0.4 eV per atom on average, and a compound carries its elements' errors in proportion.", "The states at the Fermi level are averaged over about 0.1 eV.", "A label such as Ti1 counts that element's sites, in the structure's order.", "Our list of phases has no other structure of this formula, so none was compared."], "values": {"formation_energy_eV_per_atom": -0.873, "energy_above_hull_meV_per_atom": 23, "cohesive_energy_eV_per_atom": 6.68, "band_gap_eV": 0.0, "states_at_fermi_level_per_eV_per_atom": 0.28, "unenhanced_sommerfeld_coefficient_mJ_per_K2_per_mol_of_atoms": 0.66, "density_g_per_cm3": 5.11, "volume_Å3_per_atom": 11.35, "magnetic_order": "none", "dimensions_of_bonding": 3, "is_polar": false, "nearest_neighbours_Å": {"Ti–C": 2.06, "Ti–Ni": 2.36}, "neighbours": {"Ti1": "2 C at 2.18 Å, 2 Ni at 2.36 Å and 10 Ti (4 at 3.03, 2 at 3.08 and 4 at 3.26 Å)", "Ti2": "5 C (1 at 2.10, 2 at 2.16 and 2 at 2.19 Å), 12 Ti at 2.96 to 3.26 Å and 1 Ni at 3.04 Å", "Ti3": "3 C (1 at 2.06 and 2 at 2.09 Å), 2 Ni at 2.53 Å and 10 Ti at 2.94 to 3.17 Å", "Ti4": "6 C (3 at 2.17, 2 at 2.19 and 1 at 2.22 Å) and 12 Ti at 2.94 to 3.08 Å [TiC₆ octahedron]", "Ni": "8 Ti (2 at 2.36, 4 at 2.53 and 2 at 3.04 Å)", "C1, C2 and C3": "6 Ti at 2.06 to 2.22 Å"}, "shortest_distances_of_other_pairs_Å": {"Ni–Ni": 3.08}, "lowest_mixture_of_other_formulas": [{"formula": "Ti6C5", "space_group": "C2/m", "share_of_atoms": 0.47, "formation_energy_eV_per_atom": -0.984, "structure_is_from": "Alexandria"}, {"formula": "Ti3C2", "space_group": "Fddd", "share_of_atoms": 0.427, "formation_energy_eV_per_atom": -0.903, "structure_is_from": "Alexandria"}, {"formula": "TiNi3", "space_group": "P6_3/mmc", "share_of_atoms": 0.103, "formation_energy_eV_per_atom": -0.465, "structure_is_from": "the Materials Project"}], "energy_above_that_mixture_meV_per_atom": 23}, "structure": {"cell": {"a": 3.076, "b": 10.209, "c": 18.801}, "sites": [["Ti", "4c", 0, 0.4723, 0.25], ["Ti", "8f", 0, 0.0888, 0.601], ["Ti", "8f", 0, 0.1754, 0.1658], ["Ti", "8f", 0, 0.3634, 0.534], ["Ni", "4c", 0, 0.7964, 0.25], ["C", "4a", 0, 0, 0], ["C", "8f", 0, 0.2739, 0.0705], ["C", "8f", 0, 0.4551, 0.6408]], "relaxed_in": "r²SCAN", "before_relaxation": {"source": "a calculated one from the Alexandria database", "space_group": "Cmcm", "cell": {"a": 3.082, "b": 10.241, "c": 18.89}, "sites": [["Ti", "4c", 0, 0.4735, 0.25], ["Ti", "8f", 0, 0.0893, 0.6006], ["Ti", "8f", 0, 0.1745, 0.1652], ["Ti", "8f", 0, 0.3634, 0.5339], ["Ni", "4c", 0, 0.7953, 0.25], ["C", "4a", 0, 0, 0], ["C", "8f", 0, 0.2737, 0.0702], ["C", "8f", 0, 0.456, 0.6407]]}}, "notes_on_the_results": {"notes": ["Through its 2 to 6 C, each Ti shares edges with 0 to 12 Ti, and corners with 6 to 10 Ti (Ti–C–Ti 90 to 180°). That count leaves out Ni.", "The formation energy is relative to ω-Ti (lower in r²SCAN than its usual form), ferromagnetic fcc Ni and graphite.", "No lower state came from starting with parallel or opposed spins."]}, "run_times": {"relaxation_and_ground_state": ["The learned potential PET-OMat, first guess at the structure, which DFT may not use (26 atoms): 20 s on 4 vCPUs (Intel Xeon).", "r²SCAN single point (26 atoms, 40 k-points, spin-polarised): 61 s on 4 vCPUs (Intel Xeon).", "r²SCAN single point, 9 runs: from 16 s (26 atoms, 320 k-points) to 2.4 min (52 atoms, 80 k-points, spin-polarised, light settings) on 16 vCPUs, summing to 7.7 min.", "r²SCAN relaxation (26 atoms, 160 k-points, 6 steps): 16 s on 16 vCPUs (AMD EPYC).", "r²SCAN single point with band energies (26 atoms, 216 k-points, bands at 170 k-points): 39 s on 16 vCPUs (Intel Xeon).", "Together these used 2.4 vCPU-hours."]}}